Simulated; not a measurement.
{"material": "amorphous As₂₀In₁₈Se₆₂", "nominal_atomic_percent": {"As": 20.0, "In": 18.0, "Se": 62.0}, "how_its_cells_were_made": "A learned potential (a NEP) cooled 6 melts of about 100 atoms (starting temperature 1200 K) at 0.7 to 2.1 K/ps, under 0.3 GPa, and another, PET-MAD, annealed them. VASP, in r²SCAN+rVV10 without spin, then relaxed each glass's atoms and volume at 0 K. The melts were cooled under a load, which was chosen to bring six trial glasses near their measured densities. So fast a quench leaves more disorder than a real glass has, and the composition may really crystallise or unmix.", "cell": "Number 2 of 6. One cell's values scatter about the glass's.", "atoms_in_the_cell": {"As": 20, "In": 18, "Se": 62}, "structure": {"method": "A learned potential's quench, last relaxed in r²SCAN+rVV10 by our DFT code.", "cubic_cell_side_angstrom": 14.13, "positions_angstrom": {"As": [[10.46, 11.24, 7.15], [9.71, 7.72, 10.23], [6.03, 2.39, 0.85], [6.42, 4.72, 10.32], [5.88, 8.07, 6.02], [10.43, 7.64, 13.58], [4.5, 1.75, 9.31], [2.88, 13.71, 12.54], [9.22, 3.77, 1.41], [2.2, 10.76, 13.53], [12.67, 12.28, 0.69], [3.5, 12.95, 6.64], [6.53, 8.94, 10.25], [13.17, 5.39, 5.14], [13.93, 1.87, 3.48], [9.98, 4.6, 8.57], [8.04, 13.81, 0.84], [3.61, 1.34, 6.94], [4.6, 8.98, 2.61], [13.84, 3.35, 9.78]], "In": [[6.01, 11.27, 14.07], [12.1, 0.95, 7.86], [12.07, 8.15, 2.77], [10.93, 1.11, 13.68], [7.87, 1.69, 7.09], [3.71, 4.3, 12.81], [6.16, 14.01, 4.09], [8.37, 7.76, 2.41], [3.21, 3.22, 2.69], [10.31, 1.29, 4.42], [9.42, 7.91, 5.86], [0.2, 7.67, 13.04], [2.73, 9.43, 7.68], [5.3, 12.42, 10.33], [2.36, 6.09, 10.14], [0.29, 1.68, 13.93], [13.73, 9.27, 5.94], [2.4, 6.87, 5.28]], "Se": [[7.85, 7.68, 11.84], [0.05, 6.77, 6.92], [10.73, 5.6, 10.7], [4.7, 11.2, 7.78], [6.17, 8.63, 0.82], [11.1, 9.12, 11.69], [12.15, 3.67, 7.85], [0.56, 3.4, 5.58], [5.5, 1.96, 5.66], [5.27, 13.71, 12.78], [5.34, 3.82, 8.34], [6.49, 0.39, 9.17], [3.59, 11.34, 1.22], [1.19, 5.23, 12.42], [8.05, 11.06, 7.62], [12.21, 13.12, 12.65], [7.9, 10.99, 9.96], [0.26, 6.47, 3.41], [0.83, 3.42, 1.8], [10.26, 14.01, 1.85], [13.62, 8.74, 10.8], [0.26, 13.81, 1.46], [8.86, 2.71, 9.48], [1.07, 12.69, 6.47], [1.96, 8.65, 10.19], [7.12, 12.21, 2.36], [2.84, 8.35, 13.54], [12.48, 3.01, 13.05], [12.46, 6.68, 0.48], [2.68, 7.76, 1.68], [4.75, 6.32, 11.26], [0.19, 1.1, 9.18], [2.2, 9.47, 5.05], [12.36, 0.03, 5.48], [2.29, 1.93, 12.29], [0.43, 11.01, 7.95], [2.74, 13.03, 10.27], [7.87, 9.39, 4.39], [11.27, 11.96, 9.27], [12.48, 10.34, 3.99], [8.44, 13.72, 5.47], [10.2, 14.12, 9.32], [5.03, 10.11, 11.69], [5.07, 6.82, 4.04], [4.77, 4.59, 1.09], [8.8, 2.7, 13.44], [10.13, 9.36, 1.09], [7.39, 2.76, 2.79], [5.77, 2.95, 11.76], [11.24, 8.94, 7.47], [11.93, 2.97, 3.02], [4.4, 0.99, 2.05], [10.41, 6.45, 3.91], [2.78, 4.12, 5.19], [1.75, 4.07, 8.72], [8.39, 12.19, 13.22], [7.48, 6.6, 7.03], [3.97, 12.57, 4.42], [8.08, 5.75, 0.72], [9.25, 3.35, 5.64], [0.11, 10.29, 0.51], [4.0, 7.08, 7.53]]}}, "density": {"method": "The volume that VASP's r²SCAN+rVV10 gave after the learned potential's quench.", "known_error": "It was about 4% under the measured density in 32 chalcogenide glasses and films.", "g_per_cm3": 4.98}, "thermal_conductivity": {"method": "Calculated by the harmonic theory of Allen and Feldman, in r²SCAN+rVV10 without spin, by our plane-wave PAW DFT code. That relaxed the cell's atoms again at its volume, to 0.003 eV/Å, and found its force constants by perturbation theory, at 300 eV and Γ. They were interpolated to 4×4×4 wavevectors, with the long-ranged forces of the Born charges. A mode's diffusivity sums its couplings to the others by the heat flux, and we gave that sum's delta function a Gaussian's standard deviation of 0.4 meV, which is four spacings of the lower half of the modes. The modes have Bose–Einstein statistics, and the structure is frozen at every temperature. Anharmonicity, the long free paths of sound waves, any electrons' heat and a film's interfaces are left out.", "known_error": "It usually reads low, and it failed its check on changes. For about 35 chalcogenide glasses and films at room temperature, it gave a median of about 0.75 of the measured value, and 0.6 to 1.15 for eight in ten. Most bulk selenides read about 0.7, as did Ge₂Sb₂Te₅, the best-measured film, while one laboratory's films and two Te-rich glasses mostly read high. It followed the changes among bulk Ge–Ga–Se glasses, but among like tellurides it did worse than assuming none. Other temperatures are unchecked, and many such glasses soften or crystallise below 600 K.", "at_300_k_w_per_m_k": 0.181, "along_x_y_and_z_at_300_k_w_per_m_k": [0.214, 0.163, 0.165], "by_temperature_w_per_m_k": {"100 K": 0.16, "150 K": 0.172, "200 K": 0.177, "250 K": 0.179, "300 K": 0.181, "400 K": 0.182, "500 K": 0.183, "600 K": 0.183}}, "dielectric_response": {"method": "Perturbation theory in r²SCAN+rVV10 by our DFT code, on one shifted k-point, with the ions' part from the harmonic modes at Γ. One soft mode can dominate that part in a cell.", "known_error": "These weren't checked against measurements, and defect levels in a quenched cell's gap can inflate them. In 99 chalcogenide cells the electronic constant was a median 6% above that of a method in VASP, and the static one 9%. In this cell, the program warned that the k-points may be too few for this response.", "electronic_dielectric_constant": 8.81, "static_dielectric_constant": 22.5, "mean_born_charges_e": {"As": 2.09, "In": 3.17, "Se": -1.59}}, "notes_on_the_results": {"remarks": ["3 of the 6 melts showed Bragg peaks at first, and ended amorphous only when cooled again, faster."]}, "run_times": ["r²SCAN+rVV10 relaxation, perturbation theory with a field and Allen–Feldman sums in our DFT code (100 atoms): 1,012 s on 16 vCPUs (AMD EPYC)."]}